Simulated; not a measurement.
{"material": "YB₂ on H-terminated diamond(001)", "family": "contacts to diamond", "design": {"semiconductor": "diamond", "face": "(001)", "contact": "YB2", "termination": "H"}, "name": "YB₂ on H-terminated diamond(001)", "semiconductor": "diamond", "semiconductor_face": "(001)", "contact": "YB2", "contact_structure": "relaxed from COD 1510853", "contact_space_group": "P6/mmm", "spin": "none, so any magnetic order is left out", "terminating_element": "H", "segregated_element": null, "method": "Periodic cells of alternating semiconductor and contact, each with two interfaces and its own orientation of the contact, which takes the strain. The learned potential PET-MAD chose each cell's endings and arrangement. Our DFT code then relaxed all but the semiconductor's middle in r²SCAN (PAW, 480 eV). A barrier joins r²SCAN's Fermi level to the bulk's HSE06 band edges through the electrostatic potential in that middle, with spin–orbit coupling in the valence edge. It and the interface energy are means of the cell's two interfaces. The interface energy is against the bulk semiconductor and the strained contact, whose strain energy is the learned potential's, at the chemical potentials given, which are in the middle of any range that is left free, and against the pure element for any added atoms. That with no reservoir has each cell at the potentials that favour it least, of those that the two crystals allow. A relaxation has settled once its forces are under 0.12 eV/Å and the next step promises under 0.03 eV, or once they are under 0.35 eV/Å and two steps have gained under 0.03 eV.", "check_against_measurements": {"summary": "This method failed its comparison with measurements on such contacts. Against published hole barriers of 38 contacts on bare or terminated diamond, it was 0.62 eV off (root mean square), and 0.31 eV too high on average. The difference between two contacts or terminations was 0.66 eV off, which ties with the 0.67 eV of predicting none. Compounds and interface energies are unchecked. That comparison came before terminated faces were made to keep their order, and a rerun of most of those cases was no better. The calculated gap is 5.30 eV, against a measured 5.47 (as quoted by Baumann and Nemanich, Journal of Applied Physics 83, 2072, 1998). So these values are this method's, and aren't known to be a real contact's.", "properties": {}}, "notes": ["every interface is clean and at 0 K; the search lets the outer 3 to 4 Å of each crystal mix, which for a reactive metal can take up most or all of the contact, as that may be only 11 Å thick", "the search is short and can miss the lowest arrangement, and the barriers have no image lowering or band bending", "the k-mesh is shifted to leave out the zone's centre, so states at a band's very edge aren't sampled; a negative barrier means that the Fermi level lies in the band, and its size is rough", "VASP supplied the band edges' small steps from the k-mesh to the true extrema, and the spin–orbit shift", "each face has one terminating atom for each of its outer atoms, and the search favoured arrangements that keep that layer on it under the contact"], "caution": "Some of these results are doubtful; see the notes after them.", "electron_barrier_eV": 4.17, "hole_barrier_eV": 1.13, "hse06_band_gap_eV": 5.3, "interface_energy_J_per_m2": 1.94, "interface_energy_with_no_reservoir_J_per_m2": 2.16, "values_are": "means over the cells", "cells_without_a_result": 0, "barrier_standard_error_eV": 0.79, "barrier_standard_error_is": "from these cells' scatter", "chemical_potentials_against_the_elements_eV": {"C": 0.0, "Y": -0.96, "B": -0.48}, "cells": [{"contact_face": "(10-11)", "contact_strains_percent": [4.8, 1.8], "area_angstrom2": 50.7, "formula": "C144H16B36Y18", "electron_barrier_eV": 4.96, "hole_barrier_eV": 0.33, "interface_energy_J_per_m2": 2.09, "k_mesh": [4, 4, 1], "largest_force_eV_per_angstrom": 0.155, "relaxation_settled": true, "thickest_mixed_layer_angstrom": 0.0, "contact_atoms": 54, "contact_atoms_over_3.6_angstrom_from_the_semiconductors": 54, "structure_from_the_learned_potential": {"lattice_angstrom": [[5.035, 5.035, 0.0], [-5.035, 5.035, 0.0], [2.116, 0.012, 34.275]], "species": ["B", "B", "B", "Y", "Y", "Y", "B", "B", "B", "Y", "Y", "Y", "B", "B", "B", "B", "B", "B", "H", "H", "H", "H", "H", "H", "H", "H", "C", "C", "C", "C", "C", "C", "C", "C", "C", "C", "C", "C", "C", "C", "C", "C", "C", "C", "C", "C", "C", "C", "C", "C", "C", "C", "C", "C", "C", "C", "C", "C", "C", "C", "C", "C", "C", "C", "C", "C", "C", "C", "C", "C", "C", "C", "C", "C", "C", "C", "C", "C", "C", "C", "C", "C", "C", "C", "C", "C", "C", "C", "C", "C", "C", "C", "C", "C", "C", "C", "C", "C", "C", "C", "C", "C", "C", "C", "C", "C", "C", "C", "C", "C", "C", "C", "C", "C", "C", "C", "C", "C", "C", "C", "C", "C", "C", "C", "C", "C", "C", "C", "C", "C", "C", "C", "C", "C", "C", "C", "C", "C", "C", "C", "C", "C", "C", "C", "C", "C", "C", "C", "C", "C", "C", "C", "C", "C", "C", "C", "C", "C", "C", "C", "C", "C", "C", "C", "C", "C", "C", "C", "C", "C", "H", "H", "H", "H", "H", "H", "H", "H", "B", "B", "B", "B", "B", "B", "Y", "Y", "Y", "B", "B", "B", "Y", "Y", "Y", "B", "B", "B", "B", "B", "B", "Y", "Y", "Y", "B", "B", "B", "B", "B", "B", "Y", "Y", "Y", "B", "B", "B"], "cartesian_positions_angstrom": [[-1.267, 8.67, -14.558], [-2.946, 3.635, -14.555], [0.412, 3.635, -14.554], [-2.945, 6.509, -14.112], [-1.266, 1.475, -14.112], [0.412, 6.509, -14.112], [2.09, 4.096, -13.927], [0.41, 9.131, -13.928], [-1.268, 4.096, -13.926], [3.77, 3.792, -11.834], [0.416, 3.791, -11.824], [-2.948, 3.791, -11.826], [2.089, 6.168, -11.65], [0.411, 1.132, -11.651], [-1.268, 6.167, -11.639], [-2.946, 6.507, -11.501], [0.41, 6.507, -11.501], [-1.268, 1.474, -11.5], [-1.248, 5.028, -8.936], [-3.785, 5.033, -8.946], [1.269, 2.514, -8.938], [-1.249, 2.529, -8.94], [1.264, 5.046, -8.943], [3.777, 5.039, -8.934], [1.255, 7.562, -8.943], [-1.259, 7.553, -8.94], [-3.776, 4.584, -7.945], [-1.253, 4.587, -7.934], [1.259, 2.974, -7.943], [1.261, 4.593, -7.944], [3.776, 4.582, -7.936], [-1.254, 2.972, -7.939], [1.261, 8.005, -7.94], [-1.259, 8.002, -7.94], [2.519, 4.943, -7.129], [-2.518, 4.942, -7.134], [0.002, 9.98, -7.134], [0.004, 4.947, -7.129], [2.518, 2.618, -7.13], [0.003, 2.617, -7.131], [-2.513, 2.614, -7.13], [-0.002, 7.651, -7.13], [0.004, 1.265, -6.322], [2.516, 6.295, -6.315], [0.002, 6.298, -6.315], [-2.519, 6.296, -6.319], [0.002, 3.78, -6.141], [0.004, 8.816, -6.141], [2.518, 3.781, -6.141], [-2.514, 3.779, -6.141], [1.258, 6.298, -5.383], [-1.26, 6.298, -5.39], [1.258, 1.263, -5.387], [3.782, 6.293, -5.39], [1.263, 3.778, -5.288], [-1.259, 8.815, -5.294], [-1.256, 3.782, -5.29], [-3.773, 3.783, -5.288], [1.26, 5.048, -4.448], [-1.259, 5.049, -4.448], [1.26, 2.509, -4.447], [-1.257, 7.548, -4.451], [3.774, 5.047, -4.446], [1.257, 7.548, -4.447], [-3.777, 5.051, -4.446], [-1.256, 2.51, -4.45], [0.0, 0.0, -3.561], [0.0, 2.518, -3.561], [-2.518, 2.518, -3.561], [-2.518, 5.036, -3.561], [2.518, 2.518, -3.561], [2.518, 5.036, -3.561], [0.0, 5.036, -3.561], [0.0, 7.553, -3.561], [0.0, 1.259, -2.67], [0.0, 3.777, -2.67], [-2.518, 3.777, -2.67], [-2.518, 6.294, -2.67], [2.518, 3.777, -2.67], [2.518, 6.294, -2.67], [0.0, 6.294, -2.67], [0.0, 8.812, -2.67], [-3.777, 3.777, -1.78], [1.259, 1.259, -1.78], [-1.259, 1.259, -1.78], [-1.259, 3.777, -1.78], [-1.259, 6.294, -1.78], [3.777, 3.777, -1.78], [1.259, 3.777, -1.78], [1.259, 6.294, -1.78], [-3.777, 5.036, -0.89], [1.259, 2.518, -0.89], [-1.259, 2.518, -0.89], [-1.259, 5.036, -0.89], [-1.259, 7.553, -0.89], [3.777, 5.036, -0.89], [1.259, 5.036, -0.89], [1.259, 7.553, -0.89], [-2.518, 2.518, 0.0], [-2.518, 5.036, 0.0], [0.0, 0.0, 0.0], [0.0, 2.518, 0.0], [0.0, 5.036, 0.0], [0.0, 7.553, 0.0], [2.518, 2.518, 0.0], [2.518, 5.036, 0.0], [-2.518, 3.777, 0.89], [-2.518, 6.294, 0.89], [0.0, 1.259, 0.89], [0.0, 3.777, 0.89], [0.0, 6.294, 0.89], [0.0, 8.812, 0.89], [2.518, 3.777, 0.89], [2.518, 6.294, 0.89], [-1.259, 1.259, 1.78], [-1.259, 3.777, 1.78], [-3.777, 3.777, 1.78], [1.259, 1.259, 1.78], [1.259, 3.777, 1.78], [1.259, 6.294, 1.78], [-1.259, 6.294, 1.78], [3.777, 3.777, 1.78], [-1.259, 2.518, 2.67], [-1.259, 5.036, 2.67], [-3.777, 5.036, 2.67], [1.259, 2.518, 2.67], [1.259, 5.036, 2.67], [1.259, 7.553, 2.67], [-1.259, 7.553, 2.67], [3.777, 5.036, 2.67], [0.0, 0.0, 3.561], [0.0, 2.518, 3.561], [-2.518, 2.518, 3.561], [-2.518, 5.036, 3.561], [2.518, 2.518, 3.561], [2.518, 5.036, 3.561], [0.0, 5.036, 3.561], [0.0, 7.553, 3.561], [0.006, 3.777, 4.407], [-2.512, 3.776, 4.409], [2.523, 3.777, 4.41], [0.002, 8.81, 4.409], [-0.0, 6.297, 4.497], [2.518, 6.293, 4.499], [-2.522, 6.294, 4.497], [-0.003, 1.26, 4.502], [-1.252, 3.781, 5.257], [-1.255, 8.816, 5.257], [-3.774, 3.78, 5.256], [1.263, 3.78, 5.258], [1.258, 6.298, 5.424], [-1.261, 6.304, 5.424], [1.258, 1.259, 5.428], [-1.262, 1.264, 5.429], [-1.256, 4.949, 6.24], [-1.254, 2.617, 6.242], [3.778, 4.946, 6.24], [1.259, 4.948, 6.24], [-3.776, 4.944, 6.243], [-1.257, 7.655, 6.244], [1.261, 7.65, 6.242], [1.259, 2.613, 6.243], [0.004, 4.594, 7.054], [-2.513, 2.964, 7.053], [2.518, 4.588, 7.047], [-2.514, 4.583, 7.047], [0.002, 2.978, 7.056], [0.0, 9.63, 7.053], [0.002, 8.014, 7.054], [2.517, 2.97, 7.055], [2.523, 7.547, 8.053], [0.006, -0.002, 8.06], [-0.003, 5.046, 8.054], [-2.515, 5.042, 8.043], [-0.004, 2.534, 8.06], [2.517, 5.034, 8.048], [-2.528, 7.561, 8.056], [0.005, 7.555, 8.051], [2.527, 6.129, 10.627], [-0.83, 6.131, 10.631], [0.849, 1.095, 10.631], [-2.508, 6.482, 10.786], [-0.83, 1.445, 10.795], [0.849, 6.48, 10.796], [-0.83, 8.847, 10.922], [-2.511, 3.812, 10.926], [0.844, 3.811, 10.921], [0.849, 8.504, 13.033], [-0.831, 3.468, 13.032], [2.526, 3.469, 13.032], [-0.83, 6.092, 13.225], [2.527, 6.091, 13.225], [0.849, 1.056, 13.226], [-0.831, 8.957, 13.656], [-2.51, 3.922, 13.658], [0.847, 3.921, 13.655], [4.208, 5.14, 15.178], [-2.506, 5.14, 15.178], [0.85, 5.141, 15.178], [2.528, 2.886, 15.563], [0.849, 7.921, 15.564], [-0.829, 2.885, 15.564], [-4.187, 5.717, 15.925], [-0.829, 5.717, 15.925], [2.527, 5.717, 15.925], [0.851, 1.853, 17.459], [-0.828, 6.888, 17.459], [2.529, 6.888, 17.459], [4.206, 4.684, 17.818], [-2.508, 4.684, 17.818], [0.849, 4.684, 17.818], [2.528, 2.428, 18.205], [0.849, 7.465, 18.204], [-0.829, 2.428, 18.205]]}, "structure_relaxed_in_r2scan": {"lattice_angstrom": [[5.035, 5.035, 0.0], [-5.035, 5.035, 0.0], [2.092, 0.065, 34.674]], "species": ["B", "B", "B", "Y", "Y", "Y", "B", "B", "B", "Y", "Y", "Y", "B", "B", "B", "B", "B", "B", "H", "H", "H", "H", "H", "H", "H", "H", "C", "C", "C", "C", "C", "C", "C", "C", "C", "C", "C", "C", "C", "C", "C", "C", "C", "C", "C", "C", "C", "C", "C", "C", "C", "C", "C", "C", "C", "C", "C", "C", "C", "C", "C", "C", "C", "C", "C", "C", "C", "C", "C", "C", "C", "C", "C", "C", "C", "C", "C", "C", "C", "C", "C", "C", "C", "C", "C", "C", "C", "C", "C", "C", "C", "C", "C", "C", "C", "C", "C", "C", "C", "C", "C", "C", "C", "C", "C", "C", "C", "C", "C", "C", "C", "C", "C", "C", "C", "C", "C", "C", "C", "C", "C", "C", "C", "C", "C", "C", "C", "C", "C", "C", "C", "C", "C", "C", "C", "C", "C", "C", "C", "C", "C", "C", "C", "C", "C", "C", "C", "C", "C", "C", "C", "C", "C", "C", "C", "C", "C", "C", "C", "C", "C", "C", "C", "C", "C", "C", "C", "C", "C", "C", "H", "H", "H", "H", "H", "H", "H", "H", "B", "B", "B", "B", "B", "B", "Y", "Y", "Y", "B", "B", "B", "Y", "Y", "Y", "B", "B", "B", "B", "B", "B", "Y", "Y", "Y", "B", "B", "B", "B", "B", "B", "Y", "Y", "Y", "B", "B", "B"], "cartesian_positions_angstrom": [[-1.247, 8.588, -14.833], [-2.925, 3.55, -14.833], [0.431, 3.55, -14.833], [-2.926, 6.47, -14.308], [-1.247, 1.432, -14.307], [0.431, 6.47, -14.308], [2.111, 4.033, -14.174], [0.43, 9.068, -14.174], [-1.247, 4.032, -14.174], [3.788, 3.801, -12.088], [0.432, 3.802, -12.098], [-2.926, 3.802, -12.098], [2.11, 6.216, -11.855], [0.431, 1.18, -11.855], [-1.247, 6.216, -11.854], [-2.926, 6.492, -11.701], [0.431, 6.492, -11.701], [-1.247, 1.456, -11.702], [-1.257, 5.028, -8.946], [-3.782, 5.029, -8.943], [1.262, 2.526, -8.944], [-1.258, 2.524, -8.946], [1.262, 5.035, -8.944], [3.781, 5.031, -8.942], [1.258, 7.557, -8.945], [-1.259, 7.549, -8.946], [-3.775, 4.587, -7.94], [-1.258, 4.589, -7.942], [1.259, 2.966, -7.942], [1.259, 4.593, -7.941], [3.778, 4.585, -7.94], [-1.258, 2.963, -7.943], [1.261, 7.996, -7.942], [-1.258, 7.995, -7.946], [2.519, 4.944, -7.13], [-2.516, 4.944, -7.129], [0.001, 9.982, -7.131], [-0.0, 4.945, -7.128], [2.518, 2.606, -7.133], [0.001, 2.606, -7.132], [-2.515, 2.607, -7.129], [0.0, 7.642, -7.132], [0.001, 1.259, -6.322], [2.52, 6.292, -6.32], [-0.0, 6.294, -6.32], [-2.518, 6.293, -6.322], [-0.0, 3.774, -6.141], [0.001, 8.812, -6.142], [2.518, 3.774, -6.142], [-2.516, 3.776, -6.139], [1.259, 6.295, -5.394], [-1.26, 6.294, -5.393], [1.259, 1.26, -5.395], [3.78, 6.29, -5.392], [1.259, 3.775, -5.293], [-1.259, 8.814, -5.294], [-1.257, 3.777, -5.289], [-3.776, 3.779, -5.292], [1.259, 5.044, -4.452], [-1.259, 5.045, -4.45], [1.259, 2.508, -4.451], [-1.258, 7.546, -4.453], [3.776, 5.042, -4.449], [1.258, 7.546, -4.452], [-3.777, 5.047, -4.452], [-1.258, 2.506, -4.452], [0.0, 0.0, -3.561], [0.0, 2.518, -3.561], [-2.518, 2.518, -3.561], [-2.518, 5.036, -3.561], [2.518, 2.518, -3.561], [2.518, 5.036, -3.561], [0.0, 5.036, -3.561], [0.0, 7.553, -3.561], [0.0, 1.259, -2.67], [0.0, 3.777, -2.67], [-2.518, 3.777, -2.67], [-2.518, 6.294, -2.67], [2.518, 3.777, -2.67], [2.518, 6.294, -2.67], [0.0, 6.294, -2.67], [0.0, 8.812, -2.67], [-3.777, 3.777, -1.78], [1.259, 1.259, -1.78], [-1.259, 1.259, -1.78], [-1.259, 3.777, -1.78], [-1.259, 6.294, -1.78], [3.777, 3.777, -1.78], [1.259, 3.777, -1.78], [1.259, 6.294, -1.78], [-3.777, 5.036, -0.89], [1.259, 2.518, -0.89], [-1.259, 2.518, -0.89], [-1.259, 5.036, -0.89], [-1.259, 7.553, -0.89], [3.777, 5.036, -0.89], [1.259, 5.036, -0.89], [1.259, 7.553, -0.89], [-2.518, 2.518, 0.0], [-2.518, 5.036, 0.0], [0.0, 0.0, 0.0], [0.0, 2.518, 0.0], [0.0, 5.036, 0.0], [0.0, 7.553, 0.0], [2.518, 2.518, 0.0], [2.518, 5.036, 0.0], [-2.518, 3.777, 0.89], [-2.518, 6.294, 0.89], [0.0, 1.259, 0.89], [0.0, 3.777, 0.89], [0.0, 6.294, 0.89], [0.0, 8.812, 0.89], [2.518, 3.777, 0.89], [2.518, 6.294, 0.89], [-1.259, 1.259, 1.78], [-1.259, 3.777, 1.78], [-3.777, 3.777, 1.78], [1.259, 1.259, 1.78], [1.259, 3.777, 1.78], [1.259, 6.294, 1.78], [-1.259, 6.294, 1.78], [3.777, 3.777, 1.78], [-1.259, 2.518, 2.67], [-1.259, 5.036, 2.67], [-3.777, 5.036, 2.67], [1.259, 2.518, 2.67], [1.259, 5.036, 2.67], [1.259, 7.553, 2.67], [-1.259, 7.553, 2.67], [3.777, 5.036, 2.67], [0.0, 0.0, 3.561], [0.0, 2.518, 3.561], [-2.518, 2.518, 3.561], [-2.518, 5.036, 3.561], [2.518, 2.518, 3.561], [2.518, 5.036, 3.561], [0.0, 5.036, 3.561], [0.0, 7.553, 3.561], [-0.001, 3.777, 4.404], [-2.521, 3.777, 4.405], [2.515, 3.776, 4.404], [-0.005, 8.812, 4.404], [-0.001, 6.294, 4.502], [2.516, 6.295, 4.504], [-2.519, 6.294, 4.504], [-0.001, 1.259, 4.504], [-1.261, 3.781, 5.253], [-1.263, 8.816, 5.256], [-3.781, 3.781, 5.254], [1.257, 3.78, 5.255], [1.256, 6.299, 5.431], [-1.259, 6.301, 5.431], [1.258, 1.262, 5.431], [-1.26, 1.262, 5.431], [-1.261, 4.951, 6.24], [-1.262, 2.611, 6.241], [3.774, 4.951, 6.242], [1.257, 4.951, 6.241], [-3.78, 4.95, 6.242], [-1.261, 7.647, 6.245], [1.254, 7.647, 6.242], [1.257, 2.61, 6.242], [-0.002, 4.596, 7.053], [-2.521, 2.973, 7.05], [2.516, 4.596, 7.053], [-2.52, 4.599, 7.054], [-0.002, 2.97, 7.051], [-0.004, 9.631, 7.054], [-0.003, 8.007, 7.056], [2.514, 2.97, 7.052], [2.515, 7.561, 8.051], [-0.002, 0.001, 8.057], [-0.002, 5.039, 8.055], [-2.521, 5.042, 8.056], [-0.002, 2.529, 8.055], [2.517, 5.032, 8.057], [-2.523, 7.562, 8.054], [0.001, 7.563, 8.058], [2.523, 6.105, 10.775], [-0.834, 6.105, 10.774], [0.844, 1.069, 10.773], [-2.513, 6.379, 10.929], [-0.834, 1.344, 10.929], [0.845, 6.379, 10.929], [-0.835, 8.793, 11.175], [-2.513, 3.759, 11.162], [0.845, 3.758, 11.173], [0.846, 8.564, 13.245], [-0.835, 3.528, 13.245], [2.523, 3.531, 13.245], [-0.834, 6.125, 13.38], [2.523, 6.13, 13.379], [0.845, 1.09, 13.379], [-0.834, 9.048, 13.904], [-2.513, 4.009, 13.904], [0.845, 4.012, 13.904], [4.202, 5.16, 15.36], [-2.512, 5.159, 15.36], [0.844, 5.16, 15.361], [2.523, 2.871, 15.744], [0.844, 7.907, 15.744], [-0.834, 2.871, 15.744], [-4.191, 5.735, 16.105], [-0.834, 5.735, 16.105], [2.523, 5.735, 16.105], [0.845, 1.891, 17.641], [-0.834, 6.927, 17.641], [2.523, 6.927, 17.641], [4.202, 4.755, 18.001], [-2.513, 4.754, 18.001], [0.844, 4.755, 18.001], [2.523, 2.466, 18.385], [0.844, 7.502, 18.385], [-0.834, 2.466, 18.385]]}}, {"contact_face": "(10-10)", "contact_strains_percent": [4.5, -4.9], "area_angstrom2": 50.7, "formula": "C160H16B34Y20", "electron_barrier_eV": 3.38, "hole_barrier_eV": 1.92, "interface_energy_J_per_m2": 1.79, "rough_electron_barriers_at_the_semiconductors_upper_and_lower_faces_from_the_field_in_its_middle_eV": [3.3, 3.46], "k_mesh": [6, 4, 1], "largest_force_eV_per_angstrom": 0.181, "relaxation_settled": false, "thickest_mixed_layer_angstrom": 0.0, "contact_atoms": 54, "contact_atoms_over_3.6_angstrom_from_the_semiconductors": 54, "structure_from_the_learned_potential": {"lattice_angstrom": [[-5.035, 0.0, 0.0], [-2.518, -10.071, 0.0], [-1.166, -3.123, 35.314]], "species": ["Y", "Y", "Y", "Y", "B", "B", "B", "B", "B", "B", "B", "B", "Y", "Y", "Y", "Y", "H", "H", "H", "H", "H", "H", "H", "H", "C", "C", "C", "C", "C", "C", "C", "C", "C", "C", "C", "C", "C", "C", "C", "C", "C", "C", "C", "C", "C", "C", "C", "C", "C", "C", "C", "C", "C", "C", "C", "C", "C", "C", "C", "C", "C", "C", "C", "C", "C", "C", "C", "C", "C", "C", "C", "C", "C", "C", "C", "C", "C", "C", "C", "C", "C", "C", "C", "C", "C", "C", "C", "C", "C", "C", "C", "C", "C", "C", "C", "C", "C", "C", "C", "C", "C", "C", "C", "C", "C", "C", "C", "C", "C", "C", "C", "C", "C", "C", "C", "C", "C", "C", "C", "C", "C", "C", "C", "C", "C", "C", "C", "C", "C", "C", "C", "C", "C", "C", "C", "C", "C", "C", "C", "C", "C", "C", "C", "C", "C", "C", "C", "C", "C", "C", "C", "C", "C", "C", "C", "C", "C", "C", "C", "C", "C", "C", "C", "C", "C", "C", "C", "C", "C", "C", "C", "C", "C", "C", "C", "C", "C", "C", "C", "C", "C", "C", "C", "C", "H", "H", "H", "H", "H", "H", "H", "H", "Y", "Y", "Y", "Y", "B", "B", "B", "B", "B", "B", "B", "B", "B", "B", "Y", "Y", "Y", "Y", "B", "B", "B", "B", "B", "B", "B", "B", "Y", "Y", "Y", "Y", "B", "B", "B", "B", "B", "B", "B", "B"], "cartesian_positions_angstrom": [[-2.204, -5.017, -14.303], [-5.348, -7.54, -14.301], [-4.09, -2.504, -14.304], [-3.462, -10.06, -14.298], [-4.722, -5.022, -13.338], [-2.831, -7.54, -13.336], [-1.578, -2.507, -13.332], [-5.978, -10.059, -13.33], [-5.664, -3.76, -12.512], [-3.772, -6.277, -12.506], [-6.915, -8.795, -12.508], [-2.515, -1.244, -12.5], [-6.295, -6.282, -11.459], [-5.037, -1.252, -11.447], [-3.165, -3.776, -11.42], [-4.392, -8.795, -11.42], [-1.266, -2.547, -8.958], [-6.292, -7.594, -8.954], [-6.286, -10.046, -8.956], [-6.293, -5.002, -8.953], [-3.775, -2.52, -8.947], [-1.264, -0.007, -8.943], [-3.781, -5.044, -8.942], [-3.768, -7.549, -8.946], [-3.776, -4.586, -7.933], [-3.775, -8.005, -7.935], [-1.26, -2.969, -7.933], [-3.773, -2.974, -7.927], [-6.292, -9.622, -7.932], [-3.777, -9.62, -7.924], [-6.293, -8.013, -7.924], [-1.258, -4.582, -7.924], [-5.034, -7.644, -7.131], [-5.036, -9.982, -7.129], [-2.514, -9.981, -7.131], [-2.515, -2.608, -7.129], [-5.035, -2.605, -7.134], [-5.034, -4.946, -7.13], [-2.515, -7.647, -7.129], [-2.519, -4.946, -7.132], [-2.517, -1.262, -6.313], [-5.035, -1.259, -6.315], [-2.518, -6.296, -6.317], [-5.035, -6.295, -6.314], [-5.035, -8.811, -6.141], [-2.518, -8.814, -6.139], [-5.033, -3.774, -6.145], [-2.517, -3.778, -6.143], [-3.776, -6.294, -5.386], [-3.777, -1.259, -5.386], [-1.258, -1.26, -5.388], [-6.295, -6.291, -5.388], [-3.777, -8.81, -5.288], [-6.293, -8.812, -5.289], [-1.257, -3.774, -5.293], [-3.777, -3.777, -5.295], [-3.778, -7.542, -4.445], [-3.778, -0.009, -4.447], [-6.294, -7.541, -4.449], [-1.259, -0.011, -4.449], [-1.258, -2.507, -4.448], [-3.776, -5.043, -4.449], [-6.294, -5.042, -4.448], [-3.776, -2.511, -4.45], [-5.036, -10.071, -3.561], [-5.036, -7.553, -3.561], [-5.036, -5.036, -3.561], [-2.518, -10.071, -3.561], [-2.518, -7.553, -3.561], [-2.518, -5.036, -3.561], [-2.518, -2.518, -3.561], [-5.036, -2.518, -3.561], [-5.036, -8.812, -2.67], [-5.036, -6.294, -2.67], [-5.036, -3.777, -2.67], [-2.518, -8.812, -2.67], [-2.518, -6.294, -2.67], [-2.518, -3.777, -2.67], [-2.518, -1.259, -2.67], [-5.036, -1.259, -2.67], [-1.259, -1.259, -1.78], [-3.777, -8.812, -1.78], [-3.777, -6.294, -1.78], [-3.777, -1.259, -1.78], [-6.294, -8.812, -1.78], [-6.294, -6.294, -1.78], [-1.259, -3.777, -1.78], [-3.777, -3.777, -1.78], [-3.777, -10.071, -0.89], [-3.777, -7.553, -0.89], [-3.777, -5.036, -0.89], [-3.777, 0.0, -0.89], [-6.294, -7.553, -0.89], [-6.294, -5.036, -0.89], [-1.259, -2.518, -0.89], [-3.777, -2.518, -0.89], [-5.036, -2.518, 0.0], [-2.518, -10.071, 0.0], [-2.518, -7.553, 0.0], [-2.518, -2.518, 0.0], [-5.036, -10.071, 0.0], [-5.036, -7.553, 0.0], [-5.036, -5.036, 0.0], [-2.518, -5.036, 0.0], [-5.036, -1.259, 0.89], [-2.518, -8.812, 0.89], [-2.518, -6.294, 0.89], [-2.518, -1.259, 0.89], [-5.036, -8.812, 0.89], [-5.036, -6.294, 0.89], [-5.036, -3.777, 0.89], [-2.518, -3.777, 0.89], [-3.777, -3.777, 1.78], [-3.777, -1.259, 1.78], [-6.294, -8.812, 1.78], [-1.259, -3.777, 1.78], [-1.259, -1.259, 1.78], [-3.777, -8.812, 1.78], [-3.777, -6.294, 1.78], [-6.294, -6.294, 1.78], [-3.777, -2.518, 2.67], [-6.294, -10.071, 2.67], [-6.294, -7.553, 2.67], [-1.259, -2.518, 2.67], [-3.777, -10.071, 2.67], [-3.777, -7.553, 2.67], [-3.777, -5.036, 2.67], [-1.259, -5.036, 2.67], [-2.518, -5.036, 3.561], [-2.518, -2.518, 3.561], [-5.036, -10.071, 3.561], [-5.036, -5.036, 3.561], [-5.036, -2.518, 3.561], [-2.518, -10.071, 3.561], [-2.518, -7.553, 3.561], [-5.036, -7.553, 3.561], [-5.035, -3.79, 4.448], [-5.04, -6.28, 4.45], [-2.519, -3.79, 4.449], [-5.034, -8.826, 4.449], [-2.517, -8.824, 4.449], [-5.037, -1.246, 4.45], [-2.522, -6.284, 4.448], [-2.517, -1.245, 4.448], [-6.292, -8.828, 5.338], [-6.299, -6.282, 5.339], [-1.261, -3.792, 5.338], [-3.778, -6.282, 5.337], [-3.778, -3.792, 5.337], [-3.776, -1.248, 5.334], [-1.259, -1.242, 5.339], [-3.779, -8.827, 5.338], [-1.261, -2.517, 6.176], [-6.298, -7.556, 6.181], [-3.777, -2.519, 6.176], [-3.78, -7.553, 6.175], [-6.299, -5.038, 6.282], [-3.78, -5.037, 6.277], [-6.295, -10.074, 6.281], [-1.26, 0.002, 6.283], [-5.036, -2.515, 7.026], [-2.52, -2.517, 7.028], [-2.522, -7.555, 7.031], [-5.037, -7.551, 7.03], [-2.522, -5.036, 7.205], [-5.037, -5.036, 7.202], [-5.037, -10.07, 7.21], [-7.555, -10.072, 7.207], [-2.522, -3.687, 8.012], [-5.035, -3.686, 8.011], [-2.52, -1.35, 8.021], [-5.04, -6.382, 8.016], [-2.527, -6.388, 8.018], [-5.036, -8.72, 8.018], [-5.038, -1.349, 8.017], [-2.523, -8.721, 8.023], [-1.26, -3.323, 8.801], [-3.782, -8.362, 8.82], [-6.298, -6.74, 8.818], [-1.26, -1.712, 8.82], [-3.782, -1.717, 8.814], [-3.776, -3.329, 8.819], [-6.293, -8.364, 8.823], [-3.786, -6.741, 8.828], [-6.332, -6.247, 9.821], [-1.266, -3.761, 9.821], [-3.748, -6.266, 9.827], [-3.771, -8.838, 9.833], [-3.778, -3.768, 9.829], [-6.314, -8.864, 9.83], [-3.795, -1.27, 9.834], [-1.256, -1.296, 9.844], [-5.128, -7.481, 11.666], [-1.108, -4.406, 12.39], [-3.028, -1.763, 12.405], [-2.625, -9.461, 12.467], [-2.857, -6.822, 12.553], [-3.842, -5.518, 12.643], [-0.542, -1.854, 13.48], [-5.063, -9.481, 13.481], [-3.615, -4.178, 13.516], [-6.673, -6.942, 13.605], [-2.679, -5.616, 14.219], [-1.534, -0.619, 14.325], [-4.6, -3.038, 14.345], [-5.911, -8.232, 14.364], [-3.421, -8.118, 15.181], [-5.187, -5.614, 15.2], [-2.074, -3.088, 15.285], [-4.04, -0.598, 15.308], [-5.892, -8.167, 16.264], [-2.745, -5.647, 16.268], [-4.612, -3.091, 16.269], [-1.503, -0.59, 16.277], [-4.945, -9.406, 17.185], [-1.787, -6.891, 17.143], [-3.68, -4.364, 17.154], [-0.54, -1.842, 17.19], [-2.434, -9.394, 18.13], [-4.313, -6.888, 18.117], [-1.163, -4.377, 18.117], [-3.055, -1.851, 18.149], [-4.942, -9.4, 19.104], [-1.794, -6.882, 19.091], [-3.68, -4.373, 19.094], [-0.536, -1.852, 19.108], [-1.479, -0.59, 20.007], [-5.885, -8.14, 19.996], [-2.74, -5.627, 19.992], [-4.626, -3.112, 20.0]]}, "structure_relaxed_in_r2scan": {"lattice_angstrom": [[-5.035, 0.0, 0.0], [-2.518, -10.071, 0.0], [-1.159, -3.083, 36.468]], "species": ["Y", "Y", "Y", "Y", "B", "B", "B", "B", "B", "B", "B", "B", "Y", "Y", "Y", "Y", "H", "H", "H", "H", "H", "H", "H", "H", "C", "C", "C", "C", "C", "C", "C", "C", "C", "C", "C", "C", "C", "C", "C", "C", "C", "C", "C", "C", "C", "C", "C", "C", "C", "C", "C", "C", "C", "C", "C", "C", "C", "C", "C", "C", "C", "C", "C", "C", "C", "C", "C", "C", "C", "C", "C", "C", "C", "C", "C", "C", "C", "C", "C", "C", "C", "C", "C", "C", "C", "C", "C", "C", "C", "C", "C", "C", "C", "C", "C", "C", "C", "C", "C", "C", "C", "C", "C", "C", "C", "C", "C", "C", "C", "C", "C", "C", "C", "C", "C", "C", "C", "C", "C", "C", "C", "C", "C", "C", "C", "C", "C", "C", "C", "C", "C", "C", "C", "C", "C", "C", "C", "C", "C", "C", "C", "C", "C", "C", "C", "C", "C", "C", "C", "C", "C", "C", "C", "C", "C", "C", "C", "C", "C", "C", "C", "C", "C", "C", "C", "C", "C", "C", "C", "C", "C", "C", "C", "C", "C", "C", "C", "C", "C", "C", "C", "C", "C", "C", "H", "H", "H", "H", "H", "H", "H", "H", "Y", "Y", "Y", "Y", "B", "B", "B", "B", "B", "B", "B", "B", "B", "B", "Y", "Y", "Y", "Y", "B", "B", "B", "B", "B", "B", "B", "B", "Y", "Y", "Y", "Y", "B", "B", "B", "B", "B", "B", "B", "B"], "cartesian_positions_angstrom": [[-2.207, -5.034, -14.958], [-5.361, -7.555, -14.95], [-4.104, -2.527, -14.958], [-3.468, -10.067, -14.946], [-4.729, -5.038, -13.997], [-2.838, -7.549, -14.0], [-1.582, -2.521, -14.0], [-5.99, -10.074, -13.994], [-5.673, -3.779, -13.178], [-3.784, -6.296, -13.184], [-6.93, -8.813, -13.174], [-2.525, -1.255, -13.18], [-6.303, -6.3, -12.1], [-5.055, -1.267, -12.092], [-3.167, -3.784, -12.06], [-4.408, -8.811, -12.054], [-1.261, -2.545, -8.949], [-6.297, -7.58, -8.951], [-6.294, -10.042, -8.946], [-6.292, -5.008, -8.952], [-3.776, -2.535, -8.948], [-1.259, 0.017, -8.945], [-3.78, -5.022, -8.948], [-3.773, -7.565, -8.948], [-3.776, -4.588, -7.94], [-3.777, -7.999, -7.94], [-1.259, -2.966, -7.937], [-3.776, -2.967, -7.938], [-6.294, -9.62, -7.935], [-3.777, -9.62, -7.935], [-6.295, -8.0, -7.937], [-1.259, -4.587, -7.938], [-5.036, -7.642, -7.132], [-5.036, -9.981, -7.129], [-2.518, -9.981, -7.13], [-2.518, -2.609, -7.13], [-5.035, -2.609, -7.13], [-5.034, -4.944, -7.131], [-2.519, -7.642, -7.132], [-2.518, -4.944, -7.131], [-2.518, -1.26, -6.321], [-5.035, -1.26, -6.321], [-2.519, -6.294, -6.322], [-5.034, -6.293, -6.322], [-5.037, -8.81, -6.142], [-2.519, -8.81, -6.142], [-5.032, -3.777, -6.14], [-2.516, -3.777, -6.14], [-3.776, -6.293, -5.393], [-3.776, -1.26, -5.393], [-1.258, -1.259, -5.394], [-6.294, -6.293, -5.395], [-3.778, -8.812, -5.291], [-6.296, -8.812, -5.292], [-1.257, -3.776, -5.291], [-3.774, -3.776, -5.29], [-3.776, -7.542, -4.45], [-3.777, -0.01, -4.451], [-6.295, -7.542, -4.452], [-1.259, -0.01, -4.45], [-1.258, -2.507, -4.45], [-3.777, -5.045, -4.45], [-6.294, -5.045, -4.45], [-3.777, -2.508, -4.449], [-5.036, -10.071, -3.561], [-5.036, -7.553, -3.561], [-5.036, -5.036, -3.561], [-2.518, -10.071, -3.561], [-2.518, -7.553, -3.561], [-2.518, -5.036, -3.561], [-2.518, -2.518, -3.561], [-5.036, -2.518, -3.561], [-5.036, -8.812, -2.67], [-5.036, -6.294, -2.67], [-5.036, -3.777, -2.67], [-2.518, -8.812, -2.67], [-2.518, -6.294, -2.67], [-2.518, -3.777, -2.67], [-2.518, -1.259, -2.67], [-5.036, -1.259, -2.67], [-1.259, -1.259, -1.78], [-3.777, -8.812, -1.78], [-3.777, -6.294, -1.78], [-3.777, -1.259, -1.78], [-6.294, -8.812, -1.78], [-6.294, -6.294, -1.78], [-1.259, -3.777, -1.78], [-3.777, -3.777, -1.78], [-3.777, -10.071, -0.89], [-3.777, -7.553, -0.89], [-3.777, -5.036, -0.89], [-3.777, 0.0, -0.89], [-6.294, -7.553, -0.89], [-6.294, -5.036, -0.89], [-1.259, -2.518, -0.89], [-3.777, -2.518, -0.89], [-5.036, -2.518, 0.0], [-2.518, -10.071, 0.0], [-2.518, -7.553, 0.0], [-2.518, -2.518, 0.0], [-5.036, -10.071, 0.0], [-5.036, -7.553, 0.0], [-5.036, -5.036, 0.0], [-2.518, -5.036, 0.0], [-5.036, -1.259, 0.89], [-2.518, -8.812, 0.89], [-2.518, -6.294, 0.89], [-2.518, -1.259, 0.89], [-5.036, -8.812, 0.89], [-5.036, -6.294, 0.89], [-5.036, -3.777, 0.89], [-2.518, -3.777, 0.89], [-3.777, -3.777, 1.78], [-3.777, -1.259, 1.78], [-6.294, -8.812, 1.78], [-1.259, -3.777, 1.78], [-1.259, -1.259, 1.78], [-3.777, -8.812, 1.78], [-3.777, -6.294, 1.78], [-6.294, -6.294, 1.78], [-3.777, -2.518, 2.67], [-6.294, -10.071, 2.67], [-6.294, -7.553, 2.67], [-1.259, -2.518, 2.67], [-3.777, -10.071, 2.67], [-3.777, -7.553, 2.67], [-3.777, -5.036, 2.67], [-1.259, -5.036, 2.67], [-2.518, -5.036, 3.561], [-2.518, -2.518, 3.561], [-5.036, -10.071, 3.561], [-5.036, -5.036, 3.561], [-5.036, -2.518, 3.561], [-2.518, -10.071, 3.561], [-2.518, -7.553, 3.561], [-5.036, -7.553, 3.561], [-5.037, -3.791, 4.45], [-5.037, -6.28, 4.452], [-2.52, -3.79, 4.451], [-5.037, -8.826, 4.448], [-2.519, -8.825, 4.452], [-5.037, -1.245, 4.45], [-2.519, -6.281, 4.449], [-2.519, -1.245, 4.451], [-6.294, -8.826, 5.34], [-6.298, -6.28, 5.342], [-1.26, -3.79, 5.341], [-3.776, -6.281, 5.341], [-3.779, -3.792, 5.34], [-3.778, -1.245, 5.341], [-1.26, -1.245, 5.341], [-3.78, -8.826, 5.34], [-1.258, -2.517, 6.18], [-6.294, -7.554, 6.178], [-3.775, -2.519, 6.178], [-3.776, -7.554, 6.177], [-6.295, -5.035, 6.288], [-3.778, -5.036, 6.287], [-6.296, -10.07, 6.287], [-1.26, 0.0, 6.287], [-5.033, -2.518, 7.029], [-2.518, -2.518, 7.029], [-2.517, -7.553, 7.027], [-5.034, -7.552, 7.027], [-2.519, -5.035, 7.213], [-5.036, -5.035, 7.212], [-5.037, -10.07, 7.212], [-7.554, -10.071, 7.214], [-2.52, -3.686, 8.022], [-5.036, -3.687, 8.023], [-2.518, -1.348, 8.02], [-5.038, -6.383, 8.019], [-2.521, -6.385, 8.018], [-5.038, -8.721, 8.02], [-5.036, -1.349, 8.021], [-2.523, -8.721, 8.022], [-1.26, -3.326, 8.827], [-3.782, -8.358, 8.826], [-6.296, -6.741, 8.825], [-1.26, -1.706, 8.828], [-3.777, -1.708, 8.828], [-3.777, -3.328, 8.832], [-6.296, -8.36, 8.826], [-3.78, -6.74, 8.828], [-6.316, -6.311, 9.837], [-1.263, -3.755, 9.839], [-3.757, -6.313, 9.838], [-3.775, -8.79, 9.837], [-3.778, -3.757, 9.842], [-6.303, -8.794, 9.838], [-3.782, -1.273, 9.838], [-1.257, -1.284, 9.84], [-5.133, -7.55, 12.327], [-1.045, -4.402, 12.983], [-3.042, -1.815, 12.941], [-2.622, -9.536, 12.956], [-2.652, -6.941, 12.547], [-3.452, -5.806, 13.454], [-0.554, -1.882, 14.039], [-5.11, -9.493, 14.03], [-3.541, -4.244, 14.073], [-6.868, -6.776, 14.058], [-2.588, -5.473, 15.014], [-1.536, -0.606, 14.873], [-4.598, -3.096, 14.898], [-5.986, -8.178, 14.875], [-3.452, -8.102, 15.685], [-5.177, -5.629, 15.755], [-2.068, -3.077, 15.848], [-4.057, -0.594, 15.826], [-5.916, -8.126, 16.763], [-2.693, -5.576, 16.821], [-4.622, -3.099, 16.808], [-1.508, -0.564, 16.794], [-4.97, -9.39, 17.68], [-1.801, -6.864, 17.683], [-3.661, -4.34, 17.726], [-0.543, -1.826, 17.712], [-2.435, -9.363, 18.641], [-4.314, -6.866, 18.646], [-1.141, -4.347, 18.671], [-3.064, -1.83, 18.674], [-4.95, -9.377, 19.617], [-1.802, -6.869, 19.62], [-3.675, -4.346, 19.63], [-0.541, -1.821, 19.627], [-1.486, -0.567, 20.52], [-5.89, -8.124, 20.515], [-2.741, -5.603, 20.526], [-4.626, -3.084, 20.532]]}}], "notes_on_the_results": {"notes": ["the relaxation of cell 2 stopped before it had settled, so those values aren't a fully relaxed interface's", "at hole barriers under 0.59 eV the Fermi level is inside r²SCAN's own valence band, whose holes may hold the barrier up", "the search could add or remove atoms at the chemical potentials given, as if from a reservoir, and the interface energy includes what that gained; had the two crystals been their only source, with pure elements left over, the same cells would give 2.16 J/m², or less if those elements reacted in turn"]}, "run_times": ["structure search with the learned potential PET-MAD, 3 runs (214 to 230 atoms): 1,005 to 2,003 s each on 16 vCPUs (AMD EPYC, Intel Xeon).", "r²SCAN relaxation in our DFT code, 2 runs (214 to 230 atoms): 320 to 835 s each on 16 vCPUs (AMD EPYC, Intel Xeon).", "r²SCAN single point in our DFT code, 2 runs (214 to 230 atoms): 233 to 533 s each on 16 vCPUs (AMD EPYC)."]}